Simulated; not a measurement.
{"formula": "CsTbP4O12", "space_group": "P2_1", "property": "refractive index and optical absorption", "method": {"name": "r²SCAN by independent particles, moved to HSE06's gap, without excitons, local fields, phonons or spin–orbit coupling", "program": "our DFT code"}, "notes": ["The 4f electrons of Tb are held in the core, so every transition from or to them is missing, and the real crystal can absorb light below these onsets.", "The onsets share the error of HSE06's gap. In our tests on 19 crystals other than halides to which it gave over 6 eV, HSE06 missed the measured gap, mostly an edge of absorption, by 0.65 eV on average, and was usually too narrow.", "The remaining notes are on the crystal's structure and ground state.", "Tb is calculated as trivalent, with its 4f electrons held in the core, so their moment and levels are left out. Its PAW file is pslibrary's, regenerated with an added f projector that was set by agreement with VASP.", "Tb's filled 4f level can really lie above the anions' bands, and narrow the gap greatly.", "The gap in r²SCAN is usually too narrow, unless a real 4f level lies inside it."], "structure": {"cell": {"a": 7.035, "b": 9.087, "c": 8.718, "beta": 100.08}, "sites": [["Cs", "2a", 0.1712, -0.0048, 0.1777], ["Tb", "2a", 0.3006, 0.1597, 0.6971], ["P", "2a", 0.1423, 0.5268, 0.5396], ["P", "2a", 0.1876, 0.5861, 0.2232], ["P", "2a", 0.4177, 0.3875, 0.0667], ["P", "2a", 0.4429, 0.7689, 0.6225], ["O", "2a", 0.0176, 0.1344, 0.8186], ["O", "2a", 0.0461, 0.1041, 0.4966], ["O", "2a", 0.156, 0.3893, 0.6322], ["O", "2a", 0.2187, 0.4916, 0.381], ["O", "2a", 0.2188, 0.4625, 0.0987], ["O", "2a", 0.2931, 0.6393, 0.6346], ["O", "2a", 0.3465, 0.6959, 0.2364], ["O", "2a", 0.3473, 0.9143, 0.5919], ["O", "2a", 0.3691, 0.3142, 0.9143], ["O", "2a", 0.4173, 0.2158, 0.4742], ["O", "2a", 0.4205, 0.9955, 0.905], ["O", "2a", 0.4484, 0.2623, 0.1981]], "relaxed_in": "r²SCAN", "starting_structure": "a measured one from the Crystallography Open Database"}, "values": {"refractive_index_at_long_wavelengths": 1.58, "electronic_permittivity": 2.48, "refractive_index_at_589_nm": 1.59, "birefringence_at_long_wavelengths": 0.007, "birefringence_at_589_nm": 0.007, "abbe_number": 77, "onset_of_direct_absorption_at_1_per_μm_eV": 8.03, "onset_above_band_gap_eV": 0.81, "onset_of_direct_absorption_at_10_per_μm_eV": 8.78, "direct_absorption_at_589_nm_per_μm": 0, "efficiency_of_an_ideal_solar_cell_0.5_μm_thick_by_direct_absorption_percent": 0.0}, "ground_state": {"method": "r²SCAN", "program": "our DFT code", "energy_above_hull_meV_per_atom": 0, "magnetic_order_without_4f_moments": "none"}, "notes_on_the_results": {"notes": ["Every transition is moved up by 1.11 eV, which makes the least direct gap 7.28 eV, as in HSE06. The band gap in HSE06 is 7.22 eV, and without phonons nothing is absorbed between the two.", "The transition across r²SCAN's least direct gap, at Γ, is weak: its Kane energy 2|p|²/m is 0.04 eV, as a mean over polarisations. The first transition at that point whose mean Kane energy is 1 eV or more lies 1.21 eV higher.", "Direct absorption that is under 1 per μm, but can still matter in a thick piece, begins at the least direct gap of 7.28 eV.", "Some polarisation reaches 1 per μm at 7.89 eV, and at 8.14 eV all of them do, a spread of 0.25 eV. The first polarisation lies at 35° from c and the last at 30° from a, 86° apart.", "Up to 14 eV, the mean ε₂, smoothed, has a peak of 2.7 at 11.5 eV."], "on_the_method": {"known_error": "We have no test with 4f electrons held in the core, and in our tests on 54 other crystals with direct gaps over 1.2 eV, it missed the refractive index measured below the gap by 3% on average."}}, "run_times": {"this_property": ["Our DFT code, HSE06 single point with band energies (36 atoms, 12 k-points, bands at 7 k-points): 6.8 min on 16 vCPUs (AMD EPYC).", "Our DFT code, r²SCAN single point with independent-particle optics, 2 runs (36 atoms, 36 k-points): 39 s (1 k-point for the optics, 87 empty bands) and 7.3 min (132 empty bands) on 16 vCPUs (AMD EPYC).", "Together these used 3.9 vCPU-hours."]}}